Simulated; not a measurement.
{"film": "amorphous Ga₂O₃", "defect": "one H in an oxygen vacancy", "method": "Plane-wave PAW DFT in VASP 6.6.1, with the potentials In_d, Ga_d_GW, Zn, O and H, at 450 eV, in a periodic amorphous cell of about 72 metal atoms, made self-consistent at the one k-point (¼, ¼, ¼). Each run begins with a rough one in PBEsol, which in a charged cell gives a BRMIX warning, as it starts from neutral atoms. Every run is a single point at a structure that r²SCAN relaxed in our DFT code, in a cell that a learned potential had quenched. A defect's structure is a minimum from a search about one site. It needn't be the lowest there, nor its charge the stable one. The cell has one defect for about 100 O, and a uniform background cancels any charge. Its O are matched to the perfect film's by the least movement, which also names any vacant site, and a distance from the defect is from the nearest of that site and its H. r²SCAN and LAK are meta-GGAs, and HSE06 is a screened hybrid. A hyperfine coupling, as ESR or ENDOR sees it, is between the cell's one unpaired electron and a nucleus, with the atoms at rest, scalar relativity and no spin–orbit coupling. It has an isotropic (Fermi contact) part and a dipolar one, and its principal values include both. The core's polarisation is included for O, and left out for the metals. The nuclear g-factors are 5.586 for ¹H, −0.758 for ¹⁷O, 1.231 for ¹¹⁵In, 1.344 for ⁶⁹Ga and 0.350 for ⁶⁷Zn, from PySCF's table. An atom's spin is that within its own sphere, so the atoms' spins add up to less than one, and H's small sphere holds only about 37% of a neutral H atom's. The spread is the share of the atoms over which the spin lies, by the participation ratio of their spins' sizes. The pattern's standard deviation is that in field of all the ESR lines together, resolved splittings included, from the couplings of all the cell's In, Ga and H, taken as those isotopes, over all directions, at a g of 2 and in a much greater field. It isn't one line's width, and where one nucleus gives most of it, ESR may see separate lines. In, Ga and Zn count as bonded to O within 2.65, 2.35 and 2.5 Å, and to H within 2.45, 2.2 and 2.25, and H to O within 1.3.", "film's_making": "The film is modelled by 8 cubic, periodic and stoichiometric cells of 180 atoms, with no surface and no hydrogen of their own. A learned potential cooled each from a melt, at 10 K/ps from 1,900 to 700 K, at no pressure. r²SCAN relaxed the cells to zero pressure, though a cube keeps a shear stress of about 1 GPa, and aged them: it put a vacancy (neutral, and +2) or a proton at each O, or a hydride beside each metal atom, relaxed, undid that and relaxed again, and kept any form that was over 0.04 eV lower with no O–O or metal–metal bond. A wider search can still find lower ones. A sputtered or ALD film isn't made so, and its structure may differ.", "known_errors": "Such a form is almost never the stable one, and many sites have none. Of about 2,100, 99% lay over the mean of the two neighbouring charges in HSE06, and a neutral H atom by 1.7 to 3.2 eV. In eight small radicals in r²SCAN, each element's largest principal values were on average within 3% of those of PySCF with all electrons. In another, whose spin lies in a p orbital of O, r²SCAN's isotropic part there was 50% too large, and HSE06's 4%. At a Zn with spin in its d shell, the core's term that is left out can exceed the isotropic coupling. In six defects' cells in r²SCAN, four k-points moved the largest isotropic coupling by at most 3%, though in three the gap closed, so a larger cell, which wasn't tried, might not hold the electron so. LAK's and HSE06's values are at r²SCAN's structure, and would differ at their own. No second code has repeated a film.", "lab_check": "Against the largest principal values at ten nuclei, of interstitial Zn in ZnSe, H in CaF₂, muonium in MgO and the radicals ZnH, GaO and InO, HSE06's median miss was 5%, with eight within 30%, which passes our bars of 15% and three quarters. r²SCAN's was 5%, and LAK's 6%. But the only Ga and In among them, in GaO and InO, were 46 and 68% too small in HSE06, 30 and 44% in r²SCAN, and 10 and 12% in LAK. We found no measured coupling of a vacancy, or in a film.", "series": "Hyperfine couplings: single H atoms in oxygen vacancies in amorphous Ga₂O₃", "cell": {"name": "cell 2, site 114, from a later search", "atoms_with_no_defect": "Ga72 O108", "side_Å": 12.88, "film's_density_g/cm³": 5.26}, "charge": "0", "hydrogen_is": "H on metal", "metals_about_the_vacant_site_in_the_perfect_film": "Ga4", "atoms_within_4_Å_of_the_defect_or_described_below,_by_their_numbers_in_this_cell,_xyz_in_Å": "the vacant site: 0.16 0.16 -0.02; H 179: 0.00 0.00 0.00; Ga 69: -1.54 -0.22 0.07; Ga 34: 1.37 -1.51 -0.76; Ga 30: 1.68 1.08 1.30; Ga 15: 0.67 1.92 -1.39; O 122: 2.45 -0.27 0.20; O 120: 0.85 2.50 0.44; O 141: -0.30 -2.38 -0.99; O 112: 1.32 -0.50 -2.39; O 135: 0.89 0.07 2.63; O 116: -1.94 -1.79 0.95; O 125: -2.37 0.95 1.25; O 136: -2.53 0.28 -1.40; O 110: 1.36 -2.57 1.03; Ga 31: -0.50 -3.02 0.81; O 76: -0.76 2.94 -2.07; Ga 50: -1.62 1.78 2.82; Ga 43: 1.40 -1.74 3.01; Ga 63: -2.32 1.87 -2.39; Ga 56: 0.26 -1.03 -3.78; Ga 70: -2.27 -1.59 2.79; O 83: -0.59 -2.54 2.96; O 165: 2.90 -2.29 -1.54; O 108: -1.54 3.35 1.67; Ga 28: 1.98 4.72 -1.76; Ga 41: -0.02 4.22 1.04", "electrons": "one more than O²⁻, OH⁻, H⁻ and H₂ need", "spin's_spread": {"r²SCAN": 0.02, "LAK": 0.02, "HSE06": 0.019}, "atom_with_the_most_spin_in_its_sphere": {"r²SCAN": "Ga 15", "LAK": "Ga 15", "HSE06": "Ga 15"}, "nuclei,_which_are_any_H_and_the_atoms_with_the_most_spin_or_contact_density": [{"nucleus": "¹H of atom 179", "neighbours_(and_how_many_O_each_metal_has)": "Ga at 1.56 Å (3 O), Ga at 2.17 Å (5 O); nearest O at 2.47 and 2.60 Å", "spin_in_s,_p_and_d": {"r²SCAN": "0.010 0.002 0.000", "LAK": "0.009 0.002 0.000", "HSE06": "0.009 0.002 0.000"}, "isotropic_coupling_MHz": {"r²SCAN": 42.1, "LAK": 38.9, "HSE06": 34.6}, "principal_values_MHz": {"r²SCAN": [35.4, 36.1, 54.7], "LAK": [32.2, 32.6, 51.7], "HSE06": [27.5, 28.4, 48.0]}}, {"nucleus": "⁶⁹Ga of atom 15", "neighbours": "O at 1.89, 1.90 and 1.93 Å; nearest metal Ga at 2.99 Å", "from_the_defect_Å": 2.29, "in_the_perfect_film": "O at 1.78, 1.95, 1.97, 2.00 and 2.06 Å; nearest metal Ga at 2.86 Å", "moved_from_there_Å": 0.3, "spin_in_s,_p_and_d": {"r²SCAN": "0.242 0.121 -0.006", "LAK": "0.254 0.123 -0.010", "HSE06": "0.251 0.118 -0.002"}, "isotropic_coupling_MHz": {"r²SCAN": 4874, "LAK": 5198, "HSE06": 5016}, "principal_values_MHz": {"r²SCAN": [4804, 4806, 5013], "LAK": [5120, 5123, 5350], "HSE06": [4944, 4947, 5159]}}, {"nucleus": "¹⁷O of atom 76", "neighbours_(and_how_many_O_each_metal_has)": "Ga at 1.89 Å (3 O), Ga at 1.91 Å (4 O), Ga at 1.92 Å (4 O)", "from_the_defect_Å": 3.58, "in_the_perfect_film": "Ga at 1.78 Å (5 O), Ga at 1.78 Å (4 O)", "moved_from_there_Å": 0.54, "spin_in_s,_p_and_d": {"r²SCAN": "0.010 0.055 0.000", "LAK": "0.010 0.059 0.000", "HSE06": "0.011 0.054 0.000"}, "isotropic_coupling_MHz": {"r²SCAN": -95, "LAK": -92, "HSE06": -96}, "principal_values_MHz": {"r²SCAN": [-83, -83, -118], "LAK": [-81, -81, -114], "HSE06": [-84, -85, -120]}}, {"nucleus": "¹⁷O of atom 112", "neighbours_(and_how_many_O_each_metal_has)": "Ga at 1.83 Å (4 O), Ga at 1.91 Å (5 O), Ga at 2.05 Å (5 O)", "from_the_defect_Å": 2.73, "in_the_perfect_film": "Ga at 1.85 Å (4 O), Ga at 2.00 Å (5 O), Ga at 2.01 Å (6 O)", "moved_from_there_Å": 0.47, "spin_in_s,_p_and_d": {"r²SCAN": "0.010 0.042 0.000", "LAK": "0.011 0.049 0.000", "HSE06": "0.010 0.039 0.000"}, "isotropic_coupling_MHz": {"r²SCAN": -96, "LAK": -103, "HSE06": -93}, "principal_values_MHz": {"r²SCAN": [-88, -88, -113], "LAK": [-94, -94, -121], "HSE06": [-85, -85, -109]}}, {"nucleus": "⁶⁹Ga of atom 69", "neighbours": "O at 1.84, 1.84 and 1.86 Å; H at 1.56 Å; nearest metal Ga at 3.04 Å", "from_the_defect_Å": 1.56, "in_the_perfect_film": "O at 1.83, 1.84, 1.84 and 1.85 Å; nearest metal Ga at 3.05 Å", "moved_from_there_Å": 0.12, "spin_in_s,_p_and_d": {"r²SCAN": "0.008 0.011 0.003", "LAK": "0.008 0.010 0.003", "HSE06": "0.008 0.011 0.003"}, "isotropic_coupling_MHz": {"r²SCAN": 166, "LAK": 160, "HSE06": 164}, "principal_values_MHz": {"r²SCAN": [158, 158, 183], "LAK": [151, 152, 176], "HSE06": [155, 156, 179]}}, {"nucleus": "⁶⁹Ga of atom 41", "neighbours": "O at 1.86, 1.96, 1.97, 1.97 and 2.01 Å; nearest metal Ga at 3.04 Å", "from_the_defect_Å": 4.2, "in_the_perfect_film": "O at 1.87, 1.96, 1.96, 2.00 and 2.01 Å; nearest metal Ga at 3.03 Å", "moved_from_there_Å": 0.25, "spin_in_s,_p_and_d": {"r²SCAN": "0.005 0.003 0.001", "LAK": "0.004 0.003 0.001", "HSE06": "0.004 0.003 0.001"}, "isotropic_coupling_MHz": {"r²SCAN": 99, "LAK": 81, "HSE06": 81}, "principal_values_MHz": {"r²SCAN": [96, 96, 104], "LAK": [78, 79, 87], "HSE06": [78, 79, 86]}}, {"nucleus": "⁶⁹Ga of atom 28", "neighbours": "O at 1.82, 1.85, 1.86 and 1.87 Å; nearest metal Ga at 3.05 Å", "from_the_defect_Å": 5.21, "in_the_perfect_film": "O at 1.85, 1.86, 1.86 and 1.87 Å; nearest metal Ga at 3.16 Å", "moved_from_there_Å": 0.24, "spin_in_s,_p_and_d": {"r²SCAN": "0.005 0.002 0.001", "LAK": "0.004 0.002 0.001", "HSE06": "0.004 0.002 0.001"}, "isotropic_coupling_MHz": {"r²SCAN": 100, "LAK": 86, "HSE06": 82}, "principal_values_MHz": {"r²SCAN": [98, 98, 103], "LAK": [83, 84, 90], "HSE06": [80, 80, 86]}}], "ESR_pattern's_standard_deviation_mT": {"whole": {"r²SCAN": 195.0, "LAK": 207.8, "HSE06": 200.6}, "without_the_nucleus_that_adds_most": {"r²SCAN": 10.0, "LAK": 8.9, "HSE06": 9.0}}, "run_times": ["r²SCAN single point with spin, and hyperfine couplings, in VASP (180 atoms): 2,128 s on 16 vCPUs (AMD EPYC).", "LAK single point with spin, and hyperfine couplings, in VASP (180 atoms): 2,664 s on 16 vCPUs (AMD EPYC).", "HSE06 single point with spin, and hyperfine couplings, in VASP (180 atoms): 4,733 s on 32 vCPUs (AMD EPYC)."]}